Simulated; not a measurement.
{"material": "amorphous Mg₀.₈Nb₀.₂O₁.₁₁N₀.₁₂ on GaN", "family": "amorphous insulators on GaN and silicon carbide", "design": {"channel": "GaN", "host": "Mg", "guest": "Nb", "share": 0.2, "nitrogen": 0.1}, "what": "one cell of amorphous Mg₀.₈Nb₀.₂O₁.₁₁N₀.₁₂", "formula": "Mg44Nb11N7O61", "method": "Quenched from the melt with the learned potential PET-MAD, which also gave the vibrations, and relaxed with its cell in r²SCAN (our DFT code). The gap with vibrations is from one snapshot, so its difference from the gap at rest is noisy. A gap is at Γ. It passes over one filled level for every 20 anions, and up to as many empty ones that are spread over fewer than ten atoms. The optical permittivity is from r²SCAN in VASP.", "check_against_measurements": {"summary": "Barriers for holes were compared with 18 photoemission values from three groups, mostly of simple oxides on GaN. A change of insulator within one group's values was 0.63 eV off, against 1.03 eV for predicting no change, but among the metal oxides alone it was hardly better than predicting no change. Barriers for electrons failed the same check (1.6 eV off, no better than no change), and oxynitrides, the interface's own dipole and the other properties are unchecked.", "properties": {"barrier for holes": {"bar": "missed, with an error in a change of 0.63 eV, where 0.5 was allowed and predicting no change gives 1.03", "least_change_taken_as_resolved": "0.65 eV"}}, "failed": {"barrier for electrons": "an error in a change of 1.63 eV, against a bar of 0.50 and 1.60 for predicting no change"}}, "known_limit": "Against 12 measured cases on GaN and SiC, ten of this method's conduction edges were within about 0.8 eV, as often high as low. MgO's was about 3 eV too low, and that of an oxide of Al and Ti 1.5 eV too high. So a change in the barrier for electrons between insulators was no better than predicting none.", "caveats": ["By our own rule, a cell is partly crystallised if its cations' strongest Bragg peak is over half a perfect crystal's. Glassy ones have 0.15 to 0.4 of it, and some lie between.", "The hybrid's gaps of these glasses can miss those of real films by about 2 eV either way. Silica's is 9.9 eV against a measured 8.9 (Afanas'ev and Stesmans, 2000), and MgO's barriers on GaN are 2.3 eV for holes and 0.1 for electrons, against a measured 1.2 and 2.8 (Supardan and colleagues, 2019)."], "quench_ps": 14.7, "partly_crystallised": false, "density_g_cm3": 3.585, "optical_permittivity_zz": 3.573, "gap_ev": {"r2scan": 3.73, "hse06": 4.812, "dielectric_dependent_pbe0": 5.824, "dielectric_dependent_pbe0_with_vibrations": 5.483}, "cations": {"Mg": {"anions_around": 4.773, "median_bond_angstrom": 2.032}, "Nb": {"anions_around": 5.364, "median_bond_angstrom": 1.977}}, "largest_force_left_ev_angstrom": 0.022, "structure_from_learned_potential": {"lattice_angstrom": [[11.391, 0.0, 0.0], [0.0, 11.391, 0.0], [0.0, 0.0, 11.391]], "sites_fractional": [["O", 0.4919, 0.5938, 0.4664], ["Nb", 0.8324, 0.4753, 0.9224], ["N", 0.812, 0.6009, 0.8232], ["O", 0.5219, 0.1203, 0.2532], ["Mg", 0.3691, 0.7332, 0.4715], ["O", 0.9599, 0.0197, 0.1425], ["Mg", 0.0075, 0.4341, 0.2129], ["O", 0.6119, 0.3284, 0.5008], ["Mg", 0.9742, 0.2192, 0.9041], ["O", 0.9398, 0.6846, 0.4693], ["O", 0.9163, 0.7606, 0.6973], ["O", 0.1624, 0.0008, 0.9937], ["Mg", 0.013, 0.8249, 0.8366], ["N", 0.2323, 0.7372, 0.8646], ["Mg", 0.7121, 0.4941, 0.697], ["N", 0.2408, 0.5112, 0.0307], ["Mg", 0.5429, 0.3869, 0.8641], ["Mg", 0.1988, 0.7807, 0.671], ["Mg", 0.538, 0.9132, 0.9019], ["Mg", 0.1121, 0.9281, 0.1368], ["Mg", 0.1578, 0.2925, 0.7489], ["Nb", 0.8308, 0.0919, 0.4605], ["Mg", 0.0895, 0.4042, 0.9776], ["Mg", 0.6236, 0.7244, 0.5082], ["O", 0.8454, 0.2391, 0.5398], ["Mg", 0.0896, 0.1788, 0.3509], ["Mg", 0.8387, 0.6193, 0.3453], ["O", 0.8549, 0.7275, 0.2077], ["Mg", 0.6811, 0.7742, 0.2089], ["O", 0.1721, 0.5457, 0.4523], ["O", 0.2503, 0.154, 0.699], ["Mg", 0.1974, 0.9415, 0.394], ["O", 0.6699, 0.6701, 0.3526], ["O", 0.9532, 0.5127, 0.0419], ["Nb", 0.2115, 0.5149, 0.6104], ["O", 0.5133, 0.218, 0.8144], ["Mg", 0.9253, 0.3248, 0.6742], ["Mg", 0.41, 0.0919, 0.7403], ["O", 0.5115, 0.9428, 0.7343], ["O", 0.0134, 0.2839, 0.0954], ["O", 0.0845, 0.3883, 0.613], ["O", 0.5917, 0.4379, 0.2725], ["Mg", 0.6397, 0.3584, 0.1277], ["Mg", 0.0955, 0.7004, 0.3893], ["N", 0.8308, 0.9179, 0.3812], ["O", 0.0022, 0.1714, 0.7363], ["O", 0.8462, 0.4674, 0.5944], ["O", 0.6959, 0.0994, 0.7017], ["O", 0.5114, 0.8578, 0.503], ["O", 0.5458, 0.442, 0.6976], ["O", 0.0839, 0.6065, 0.2325], ["Mg", 0.4424, 0.1758, 0.9724], ["Mg", 0.0184, 0.4313, 0.4513], ["O", 0.3211, 0.387, 0.5492], ["O", 0.3737, 0.7017, 0.2975], ["O", 0.1751, 0.0862, 0.2297], ["O", 0.646, 0.7694, 0.8955], ["Nb", 0.7566, 0.7625, 0.7689], ["N", 0.6617, 0.0643, 0.4529], ["Nb", 0.6416, 0.0491, 0.143], ["O", 0.8436, 0.117, 0.9228], ["Mg", 0.772, 0.3774, 0.4572], ["Mg", 0.8892, 0.8389, 0.5383], ["Nb", 0.9047, 0.8886, 0.2457], ["O", 0.9637, 0.3831, 0.8485], ["Mg", 0.5923, 0.2496, 0.6584], ["Nb", 0.2892, 0.5756, 0.8895], ["Mg", 0.1541, 0.1688, 0.0734], ["O", 0.3622, 0.4828, 0.2507], ["O", 0.1504, 0.2385, 0.9145], ["N", 0.3526, 0.2336, 0.369], ["O", 0.646, 0.6596, 0.6671], ["O", 0.8816, 0.4517, 0.3415], ["O", 0.1622, 0.0892, 0.4784], ["O", 0.7224, 0.8591, 0.6146], ["Nb", 0.3433, 0.1265, 0.2518], ["O", 0.3547, 0.0178, 0.8895], ["Mg", 0.9427, 0.6077, 0.6289], ["Mg", 0.4911, 0.6069, 0.716], ["Mg", 0.6836, 0.1684, 0.8755], ["Mg", 0.8635, 0.055, 0.7478], ["O", 0.4608, 0.5691, 0.8861], ["O", 0.6984, 0.4911, 0.0245], ["O", 0.1082, 0.3462, 0.3329], ["Mg", 0.8754, 0.9574, 0.9956], ["Mg", 0.3627, 0.387, 0.1062], ["O", 0.3371, 0.6351, 0.6434], ["Mg", 0.412, 0.8253, 0.1838], ["O", 0.2439, 0.8136, 0.116], ["O", 0.4746, 0.1253, 0.5783], ["Mg", 0.8948, 0.1788, 0.1626], ["O", 0.9201, 0.0077, 0.5805], ["O", 0.5038, 0.3377, 0.0242], ["O", 0.7242, 0.2014, 0.1532], ["Mg", 0.5898, 0.6322, 0.9891], ["Mg", 0.1869, 0.0745, 0.8405], ["O", 0.5557, 0.663, 0.1522], ["Mg", 0.9871, 0.6724, 0.1022], ["O", 0.0672, 0.8616, 0.2957], ["N", 0.5845, 0.0599, 0.995], ["Mg", 0.5395, 0.2033, 0.413], ["O", 0.7621, 0.9263, 0.1267], ["O", 0.1067, 0.6271, 0.673], ["Nb", 0.5141, 0.5787, 0.2938], ["O", 0.2358, 0.4534, 0.7876], ["Mg", 0.5214, 0.9603, 0.3664], ["Nb", 0.28, 0.87, 0.9602], ["Nb", 0.6037, 0.9854, 0.6038], ["O", 0.1239, 0.9283, 0.7451], ["Mg", 0.2507, 0.6177, 0.1918], ["O", 0.7276, 0.355, 0.8293], ["O", 0.3245, 0.2126, 0.1024], ["Mg", 0.3012, 0.1896, 0.538], ["Mg", 0.0883, 0.0583, 0.6283], ["O", 0.4337, 0.827, 0.0046], ["O", 0.9943, 0.8183, 0.0114], ["O", 0.9174, 0.1534, 0.3336], ["Mg", 0.2665, 0.3999, 0.3727], ["O", 0.8345, 0.9018, 0.8354], ["O", 0.2111, 0.8024, 0.496], ["O", 0.3545, 0.9639, 0.314], ["O", 0.5655, 0.9008, 0.2176], ["Mg", 0.4854, 0.4365, 0.5374]]}, "structure_after_r2scan": {"lattice_angstrom": [[11.472, -0.17, -0.335], [-0.17, 10.977, 0.011], [-0.335, 0.011, 11.656]], "sites_fractional": [["O", 0.4922, 0.5904, 0.4636], ["Nb", 0.825, 0.4722, 0.9293], ["N", 0.8009, 0.6037, 0.8367], ["O", 0.5228, 0.1322, 0.2405], ["Mg", 0.3634, 0.7218, 0.4687], ["O", 0.9773, 0.0178, 0.1268], ["Mg", 0.0064, 0.4336, 0.2215], ["O", 0.6105, 0.3385, 0.5169], ["Mg", 0.9716, 0.2159, 0.8912], ["O", 0.949, 0.6888, 0.4702], ["O", 0.9063, 0.7473, 0.6972], ["O", 0.1692, 0.9904, 0.9913], ["Mg", 0.0152, 0.8176, 0.8325], ["N", 0.2337, 0.7369, 0.8604], ["Mg", 0.7073, 0.4943, 0.7022], ["N", 0.2407, 0.5102, 0.0247], ["Mg", 0.5395, 0.3891, 0.8712], ["Mg", 0.2019, 0.7908, 0.664], ["Mg", 0.5346, 0.9095, 0.9039], ["Mg", 0.1096, 0.9083, 0.1263], ["Mg", 0.1586, 0.2945, 0.7509], ["Nb", 0.8236, 0.0845, 0.447], ["Mg", 0.0821, 0.406, 0.9887], ["Mg", 0.6213, 0.7254, 0.5098], ["O", 0.8755, 0.2502, 0.5039], ["Mg", 0.0831, 0.165, 0.3323], ["Mg", 0.8444, 0.6234, 0.3474], ["O", 0.8581, 0.7381, 0.2122], ["Mg", 0.6878, 0.7787, 0.2306], ["O", 0.2076, 0.5618, 0.4477], ["O", 0.2436, 0.1525, 0.6973], ["Mg", 0.2055, 0.9472, 0.3874], ["O", 0.6754, 0.663, 0.3643], ["O", 0.9473, 0.5069, 0.0514], ["Nb", 0.2172, 0.518, 0.6032], ["O", 0.5076, 0.216, 0.8195], ["Mg", 0.9243, 0.3288, 0.6731], ["Mg", 0.4037, 0.0892, 0.7438], ["O", 0.5142, 0.9363, 0.7366], ["O", 0.0262, 0.2839, 0.1048], ["O", 0.0801, 0.393, 0.6102], ["O", 0.5829, 0.4146, 0.2867], ["Mg", 0.6378, 0.3655, 0.1337], ["Mg", 0.0985, 0.7004, 0.3905], ["N", 0.8181, 0.9081, 0.3821], ["O", 0.9899, 0.1714, 0.7309], ["O", 0.8352, 0.467, 0.6059], ["O", 0.6954, 0.1118, 0.7058], ["O", 0.514, 0.8648, 0.5003], ["O", 0.5399, 0.4442, 0.708], ["O", 0.0863, 0.6065, 0.2343], ["Mg", 0.4417, 0.1742, 0.9745], ["Mg", 0.9969, 0.3742, 0.4533], ["O", 0.3159, 0.3793, 0.5523], ["O", 0.3849, 0.7001, 0.297], ["O", 0.1816, 0.0789, 0.2293], ["O", 0.647, 0.7734, 0.8942], ["Nb", 0.7544, 0.7644, 0.771], ["N", 0.6587, 0.0837, 0.4536], ["Nb", 0.6428, 0.0563, 0.143], ["O", 0.8431, 0.1276, 0.9499], ["Mg", 0.7638, 0.3893, 0.4621], ["Mg", 0.883, 0.8342, 0.5412], ["Nb", 0.9071, 0.9117, 0.2542], ["O", 0.9585, 0.3885, 0.8515], ["Mg", 0.5839, 0.2551, 0.6682], ["Nb", 0.293, 0.5727, 0.8895], ["Mg", 0.1487, 0.1584, 0.0713], ["O", 0.36, 0.4786, 0.2464], ["O", 0.1438, 0.2318, 0.9121], ["N", 0.3604, 0.2374, 0.3686], ["O", 0.6433, 0.6625, 0.6668], ["O", 0.8784, 0.4509, 0.3457], ["O", 0.1568, 0.0914, 0.4725], ["O", 0.7211, 0.8719, 0.6211], ["Nb", 0.3467, 0.1303, 0.2499], ["O", 0.3553, 0.011, 0.887], ["Mg", 0.9511, 0.6016, 0.6183], ["Mg", 0.4946, 0.6157, 0.7298], ["Mg", 0.685, 0.1678, 0.8783], ["Mg", 0.8557, 0.0473, 0.7252], ["O", 0.4631, 0.5724, 0.8925], ["O", 0.6988, 0.4949, 0.0309], ["O", 0.1042, 0.3394, 0.3398], ["Mg", 0.8766, 0.9487, 0.995], ["Mg", 0.3611, 0.3865, 0.1015], ["O", 0.347, 0.6391, 0.6432], ["Mg", 0.4166, 0.8293, 0.189], ["O", 0.2482, 0.8026, 0.1174], ["O", 0.4682, 0.1196, 0.5906], ["Mg", 0.8915, 0.1722, 0.1258], ["O", 0.9157, 0.0097, 0.5724], ["O", 0.5001, 0.3424, 0.0269], ["O", 0.7281, 0.2124, 0.1569], ["Mg", 0.5935, 0.6393, 0.9998], ["Mg", 0.1849, 0.0679, 0.8386], ["O", 0.5639, 0.6535, 0.163], ["Mg", 0.9768, 0.672, 0.1099], ["O", 0.0653, 0.864, 0.2944], ["N", 0.5854, 0.0606, 0.9963], ["Mg", 0.5506, 0.2489, 0.3794], ["O", 0.769, 0.9402, 0.1316], ["O", 0.1148, 0.6321, 0.6593], ["Nb", 0.5124, 0.5726, 0.2975], ["O", 0.2466, 0.4524, 0.7795], ["Mg", 0.5296, 0.9741, 0.3654], ["Nb", 0.2842, 0.8635, 0.9648], ["Nb", 0.59, 0.992, 0.6071], ["O", 0.1164, 0.9275, 0.7369], ["Mg", 0.2485, 0.6206, 0.1874], ["O", 0.7194, 0.3517, 0.8385], ["O", 0.3219, 0.2082, 0.0984], ["Mg", 0.3003, 0.1911, 0.5356], ["Mg", 0.085, 0.0631, 0.6205], ["O", 0.4388, 0.8216, 0.0133], ["O", 0.9954, 0.8066, 0.0039], ["O", 0.9119, 0.1115, 0.3081], ["Mg", 0.2643, 0.4017, 0.3716], ["O", 0.845, 0.9079, 0.8318], ["O", 0.2198, 0.8107, 0.4932], ["O", 0.363, 0.9633, 0.3104], ["O", 0.5733, 0.9052, 0.2241], ["Mg", 0.4789, 0.4394, 0.5495]]}, "run_times": ["r²SCAN and HSE06 on the channel's crystal in our DFT code (4 atoms): 11 s on 16 vCPUs (Intel Xeon).", "melt, quench and vibrations of the glass with PET-MAD, 6 runs (123 atoms): 2,647 to 3,826 s each on 4 vCPUs (AMD EPYC).", "r²SCAN relaxation of the glass in our DFT code, 6 runs (123 atoms): 185 to 620 s each on 16 vCPUs (AMD EPYC).", "levels of the glass in our DFT code, once with HSE06 and twice with dielectric-dependent PBE0, 6 runs (123 atoms): 442 to 707 s each on 16 vCPUs (AMD EPYC, Intel Xeon).", "melt and quench of the insulator on the channel with PET-MAD, 10 runs (311 atoms): 907 to 1,998 s each on 16 vCPUs (AMD EPYC, Intel Xeon).", "r²SCAN relaxation of the stack in our DFT code, 10 runs (401 atoms): 403 to 1,127 s each on 16 vCPUs (AMD EPYC, Intel Xeon)."]}